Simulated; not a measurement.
{"formula": "Cr3Mn3B4", "space_group": "Amm2", "property": "magnetic ground state among collinear orders", "method": {"name": "r²SCAN", "program": "dft", "known_error": "On metals of V to Ni other than oxides and halides in our tests, it told rightly whether a magnet has a net moment or is an antiferromagnet in 82 of 96, made strong magnets' net moments 14% too large on average, and gave moments to 13 of 22 that have no magnetic order. Its competing phases and elements may have used any of our builds. Put on one zero, their energies agreed within 0.13 meV per atom in nine of ten, but about one magnetic run in fifty ended in another state."}, "notes": ["The moments are spins alone, and a site's is that within a sphere whose radius is about 0.4 of its atom's shortest bond.", "A label such as Cr1 counts that element's sites, in the structure's order.", "The polarisation is averaged over about 0.1 eV.", "Moments that are too large can reverse the polarisation's sign, as they do in iron.", "r²SCAN puts the magnetic metals Cr, Fe and Co too low in energy beside many of their compounds, so one that has been made can seem unstable, most of all where that element is among its competing phases.", "In our tests r²SCAN made most magnetic metals' net moments too large, a few by over half. A weak moment can be several times too large, and even a large one may not be real."], "caution": "Some of these results are doubtful; see the notes after them.", "values": {"magnetic_order": "ferromagnetic", "kind_of_order_is_decided_in_this_method": true, "net_moment_μB_per_formula_unit": 7.01, "magnetisation_T": 0.91, "site_moments_μB": {"Cr1": -0.07, "Cr2": -0.07, "Mn1": 2.18, "Mn2": 2.53, "B2": -0.06, "B3": -0.06}, "spin_polarisation_at_fermi_level_percent": 26, "list_of_orders": [{"order": "parallel spins", "energy_meV_per_magnetic_atom": 0}, {"order": "spins opposed in none of the Mn1–Mn2 pairs at 2.53 Å, 2/3 of the Mn2–Mn2 pairs at 3.89 Å and all of the Mn1–Mn2 pairs at 4.10 Å", "energy_meV_per_magnetic_atom": 11.5}, {"order": "spins opposed in none of the Mn1–Mn2 pairs at 2.53 Å, 2/3 of the Mn2–Mn2 pairs at 3.89 Å and half of the Mn1–Mn2 pairs at 4.10 Å", "energy_meV_per_magnetic_atom": 20}, {"order": "spins opposed in all of the Mn1–Mn2 pairs at 2.53 Å, 2/3 of the Mn2–Mn2 pairs at 3.89 Å and none of the Mn1–Mn2 pairs at 4.10 Å", "energy_meV_per_magnetic_atom": 41}]}, "structure": {"cell": {"a": 2.943, "b": 7.822, "c": 7.795}, "sites": [["Cr", "2a", 0, 0, 0], ["Cr", "4d", 0, 0.1751, 0.3236], ["Mn", "2a", 0, 0, 0.6495], ["Mn", "4e", 0.5, 0.2483, 0.0726], ["B", "2b", 0.5, 0, 0.2102], ["B", "2b", 0.5, 0, 0.4391], ["B", "4e", 0.5, 0.1149, 0.8215]], "relaxed_in": "r²SCAN", "starting_structure": "a calculated one from the Alexandria database"}, "ground_state": {"method": "r²SCAN", "program": "dft", "energy_above_hull_meV_per_atom": 35}, "notes_on_the_results": {"notes": ["By their coarse meshes of k-points, the list's energies can be several meV off.", "This is the lowest state found from 43 collinear starts. The list's distances and energies, per Mn, are from rougher runs with fewer k-points, on the structure relaxed from parallel spins. With the two compared states relaxed and with the full k-points, the best other state lies 4.5 meV per Mn higher. The list leaves out further states, from +62 up."]}}